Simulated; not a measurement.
{"formula": "AgBS2", "space_group": "R3c", "property": "point defect", "of": {"defect": "Ag vacancy"}, "method": {"name": "HSE06 supercell at one k-point, with the atoms held where r²SCAN left them after a search in PBEsol, and corrected for its size", "program": "VASP 6.6.1, with our DFT code for the band gap and the permittivities, and pydefect 0.10.1 for the correction"}, "notes": ["Charges from +1 to −1 were calculated, in a supercell of 48 atoms whose images lie 10.2 Å apart. There, at one mean-value k-point, away from Γ, VASP relaxed six defect structures with PBEsol, and then, with r²SCAN, the best at each charge that the defect held. A relaxation stops, often at its first step in the second functional, once it is predicted to gain under 4 meV more in the first or 8 meV in the second, and that gain is counted. One that runs out of steps may have up to 50 meV left. The size correction (after Kumagai and Oba) uses a static permittivity of 5.0 to 7.4 by axis.", "The remaining notes are on the crystal's structure and ground state.", "r²SCAN puts Cu's and Ag's filled d levels too high, so such a compound's gap is typically 0.6 to 1.1 eV too narrow, and can close."], "caution": "Some of these results are doubtful; see the notes after them.", "structure": {"cell": {"a": 15.517, "c": 7.322}, "sites": [["Ag", "18b", 0.0131, 0.4686, 0], ["B", "18b", 0.021, 0.1208, 0.6265], ["S", "18b", 0.0429, 0.2461, 0.6417], ["S", "18b", 0.131, 0.0229, 0.1217]], "relaxed_in": "r²SCAN", "starting_structure": "a guess, made by putting other elements into another crystal's structure, and relaxing or resizing it with learned potentials"}, "values": {"host_band_gap_eV": 3.04, "stable_charges": [0, -1], "further_charges_may_be_stable": true, "transition_levels": [{"charges": "0/-1", "above_valence_band_eV": null, "below_conduction_band_eV": null}]}, "ground_state": {"method": "r²SCAN", "program": "our DFT code", "energy_above_hull_meV_per_atom": 0, "magnetic_order": "none"}, "notes_on_the_results": {"notes": ["VASP then ran HSE06 on two of the defect's structures and on the perfect cell, with the atoms held. Those are the states that were stable in r²SCAN or might become so, and the hybrid hasn't tested any other charge. The valence-band top is the perfect cell's highest level, moved by r²SCAN's step from its k-point to the true top, and the gap of 3.0 eV is HSE06's by our DFT code.", "As the Fermi level rises through the gap, the defect's charge goes from 0 to −1. (0/−1) isn't settled: at a charge of 0, no state was found that holds its hole, but with a calculated band mass of 20 free-electron masses that would be bound too tightly for a hydrogen-like model. It isn't known whether the defect can turn positive.", "Counting from the valence-band top, the study from r²SCAN's energies, in the same gap, has (0/−1) not settled.", "At a charge of −1, its 3 nearest S (at first 2.51 to 2.55 Å away) move about 0.05 Å outwards.", "In HSE06 some of the charge is in a band at a charge of 0, so that state is left out.", "These further numbers aren't settled. A state at a charge of 0 isn't counted, since some of the charge is in a band. If it is counted, then by HSE06's own states, at 0 and −1, (0/−1) lies 0.27 eV above the valence-band top. The energy of so spread a hole depends on the cell. At its one k-point, the perfect crystal's highest filled level lies 0.09 eV below the valence-band top, and the hole gains up to 0.13 eV by exchange with itself.", "HSE06 often makes so wide a gap too narrow, by a few tenths of an eV or, in the widest, by over 2 eV, so levels may lie further from one edge or both than is given, and one just inside the true gap may be missed.", "The remaining notes are on the crystal's structure and ground state.", "Only estimates put some other structures of this formula higher, so one may still be lower. They rest partly on stored DFT results in our DFT code's r²SCAN+rVV10, shifted by a fit to the scale of our DFT code's r²SCAN, and partly on a structure that a learned potential relaxed, and DFT didn't."], "on_the_method": {"known_error": "This sort of defect wasn't checked systematically, but donors' levels deeper than 0.1 eV were 0.3 eV from measured ones on average, and anion vacancies' 0.5 eV."}}, "run_times": {"this_property": ["Our DFT code, r²SCAN single point (24 atoms, 28 k-points): 29 s on 4 vCPUs (Intel Xeon).", "Our DFT code, HSE06 single point with band energies (24 atoms, 28 k-points, bands at 2 k-points): 3.8 min on 16 vCPUs (AMD EPYC).", "Our DFT code, r²SCAN single point with band energies (24 atoms, 54 k-points, bands at 4 k-points): 52 s on 4 vCPUs (Intel Xeon).", "Our DFT code, r²SCAN DFPT Γ-point phonons, permittivity and Born charges with their ground state (24 atoms, 32 k-points, further k-points of its own for the field's response): 95 s on 16 vCPUs (AMD EPYC).", "pydefect, finite-size charge corrections, 6 runs: 2 to 3 s each on 4 vCPUs, summing to 13 s.", "Its runs, timed or not, include those on the perfect crystal, and the semilocal search for the defect's structures."]}}